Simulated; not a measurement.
{"film": "amorphous In₂O₃", "defect": "one added H", "method": "Plane-wave PAW DFT in VASP 6.6.1, with the potentials In_d, Ga_d_GW, Zn, O and H, at 450 eV, in a periodic amorphous cell of about 72 metal atoms, made self-consistent at the one k-point (¼, ¼, ¼). Each run begins with a rough one in PBEsol, which in a charged cell gives a BRMIX warning, as it starts from neutral atoms. Every run is a single point at a structure that r²SCAN relaxed in our DFT code, in a cell that a learned potential had quenched. A defect's structure is a minimum from a search about one site. It needn't be the lowest there, nor its charge the stable one. The cell has one defect for about 100 O, and a uniform background cancels any charge. Its O are matched to the perfect film's by the least movement, which also names any vacant site, and a distance from the defect is from the nearest of that site and its H. r²SCAN and LAK are meta-GGAs, and HSE06 is a screened hybrid. A shift is a core electron's binding energy, as XPS sees it, less its element's mean in the perfect cell. An initial-state shift has no hole, and is that of the depth of r²SCAN's 1s level, for the metals too. A shift with the hole comes from the cost in total energy of taking an electron from one atom's O 1s, In 3d, Ga 2p or Zn 2p shell and out of the cell, while the valence electrons relax, without spin, and the atoms and the other core electrons are held. That cost less the 1s level's depth is set against its mean over eight O, or two atoms of that metal, drawn at random from the perfect cell, and the difference is added to the initial-state shift. A defect's cell is aligned with the perfect one on the levels of the half of the atoms that lie furthest from the defect. The atoms described are any hydroxyl's O, the nearest metal to any H on metal and, where electrons are trapped, the nearby metal or pair of metals whose spheres gain most s electrons in r²SCAN. Beside an H, those must also match the metals that hold the electrons in our DFT code. If that leaves no O or no metal, the most changed one is added, which is that within 4 Å whose 1s level the defect moves most, up or down. In, Ga and Zn count as bonded to O within 2.65, 2.35 and 2.5 Å, and to H within 2.45, 2.2 and 2.25, and H to O within 1.3.", "film's_making": "The film is modelled by 7 cubic, periodic and stoichiometric cells of 180 atoms, with no surface and no hydrogen of their own. A learned potential cooled each from a melt, at 30 K/ps from 1,900 to 700 K, at no pressure. Most compositions were cooled more slowly, but those like this one then tend to crystallise. 5 more of this film's cells were dropped for beginning to crystallise. r²SCAN relaxed the cells to zero pressure, though a cube keeps a shear stress of about 1 GPa, and aged them: it put a vacancy (neutral, and +2) or a proton at each O, or a hydride beside each metal atom, relaxed, undid that and relaxed again, and kept any form that was over 0.04 eV lower with no O–O or metal–metal bond. A wider search can still find lower ones. A sputtered or ALD film isn't made so, and its structure may differ.", "known_errors": "An initial-state shift can have the wrong sign beside a defect: in our first 450 or so defects, r²SCAN's hole added 0.4 to 1.0 eV at a hydroxyl, and took 0.3 to 1.0 eV from a metal with trapped electrons, 0.2 ± 0.1 from a hydride's metal and 0.1 ± 0.2 from an O beside a vacancy. Beside a charged defect that was alone, with no free carriers, the shifts would be roughly 0.2 eV higher for each positive charge and lower for each negative one, which can be 100% of them, and that isn't added. The few drawn atoms leave the zero of the shifts with a hole unsure by about 0.04 eV, or 8% of a shift of 0.5 eV. In five defects' cells, a cutoff of 600 eV or four k-points moved r²SCAN's shifts by at most 0.01 eV, or 2% of their mean size. Between gases, such shifts were within about 5% of those of PySCF with all electrons, though each metal had only two or three gases. No larger cell was tried, and no second code has repeated a film.", "lab_check": "Against hydroxyls' measured O 1s shifts in eight crystalline hydroxides and oxyhydroxides, r²SCAN's were 14% (0.16 eV) off on average, mostly too small, which passes our bar of 25%. LAK's and HSE06's were 12% off. In amorphous InGaZnO₄, ZnGa₂O₄ and ZnAl₂O₄, seven separations of O 1s from a metal's line, less the same in that metal's own oxide, were 92% (0.23 eV) off in r²SCAN, which misses that bar, though the sources themselves scatter by 0.1 to 0.3 eV. The shifts of metal–metal bonds in GaSe and InSe had the right sign and were 33% too small, but are too few for a test. No shift at a vacancy or a hydride was checked.", "series": "XPS shifts: added H atoms in amorphous In₂O₃", "cell": {"name": "cell 4, site 148", "atoms_with_no_defect": "In72 O108", "side_Å": 13.44, "film's_density_g/cm³": 6.77}, "charge": "+1", "hydrogen_is": "a hydroxyl", "atoms_within_4_Å_of_the_defect_or_described_below,_by_their_numbers_in_this_cell,_xyz_in_Å": "H 180: 0.00 0.00 0.00; O 151: -0.39 0.73 0.51; O 72: 1.13 -1.72 1.23; O 156: 2.46 0.43 -0.54; In 9: -1.89 -0.22 1.79; In 23: -0.73 2.34 -0.92; In 65: 1.94 1.71 0.99; In 38: 2.24 -1.63 -0.46; O 176: 0.98 -1.71 -2.04; O 148: -0.28 1.17 -2.61; O 142: -2.49 -0.96 -2.11; O 113: 1.10 3.23 -0.28; O 150: -0.65 0.17 3.42; In 13: -0.95 -2.57 -2.23; In 36: 1.14 -0.09 -3.42; O 86: -2.74 1.92 -1.38; O 128: -1.64 -2.26 2.42; O 90: -3.62 -0.64 0.70; O 137: 2.43 0.58 2.82; In 12: 0.12 -3.52 1.38", "atoms": [{"line": "O 1s of atom 151", "is": "a hydroxyl's O", "neighbours_(and_how_many_O_each_metal_has)": "In at 2.18 Å (6 O), In at 2.18 Å (5 O), In at 2.57 Å (6 O); H at 0.970 Å", "from_the_defect_Å": 0.97, "in_the_perfect_film": "In at 2.06 Å (6 O), In at 2.07 Å (5 O), In at 2.23 Å (6 O)", "moved_from_there_Å": 0.25, "initial-state_shift_in_r²SCAN_eV": 1.56, "of_which_the_change_from_the_perfect_film_eV": 1.82, "shift_with_the_hole_eV": {"r²SCAN": 2.35, "LAK": 2.54, "HSE06": 2.38}}, {"line": "In 3d of atom 65", "is": "the most changed metal within 4 Å", "neighbours": "O at 2.06, 2.11, 2.15, 2.21, 2.21 and 2.57 Å; nearest metal In at 3.20 Å", "from_the_defect_Å": 2.77, "in_the_perfect_film": "O at 2.08, 2.17, 2.18, 2.23, 2.23 and 2.26 Å; nearest metal In at 3.15 Å", "moved_from_there_Å": 0.17, "initial-state_shift_in_r²SCAN_eV": 0.05, "of_which_the_change_from_the_perfect_film_eV": 0.33, "shift_with_the_hole_eV": {"r²SCAN": 0.07, "LAK": 0.07, "HSE06": 0.08}}], "other_atoms_within_4_Å": {"columns": "the atom (and its neighbours), its distance from the defect in Å, its initial-state shift in r²SCAN, and the change in that from the perfect film, in eV", "rows": ["O 72 (In3) 2.40 0.17 0.14", "O 156 (In3) 2.56 -0.10 0.20", "In 9 (5 O) 2.61 0.47 0.24", "In 23 (6 O) 2.62 -0.04 0.32", "In 38 (4 O) 2.81 -0.10 0.15", "O 176 (In3) 2.84 -0.01 0.01", "O 148 (In4) 2.87 0.00 0.03", "O 142 (In4) 3.40 0.18 -0.02", "O 113 (In4) 3.42 0.28 0.26", "O 150 (In3) 3.48 -0.02 0.08", "In 13 (6 O) 3.53 -0.04 -0.04", "In 36 (6 O) 3.60 -0.20 0.00", "O 86 (In4) 3.62 0.29 0.07", "O 128 (In4) 3.69 -0.16 0.08", "O 90 (In4) 3.74 0.20 0.06", "O 137 (In4) 3.77 0.41 0.06", "In 12 (6 O, was 5 O) 3.78 -0.33 0.09"]}, "initial-state_shifts_in_r²SCAN_of_the_cell's_107_O_other_than_a_hydroxyl's": {"mean_change_from_the_perfect_film_of_the_11_within_4_Å_eV": 0.09, "greatest_eV": {"here": 0.65, "at_the_same_sites_in_the_perfect_film": 0.6}, "number_over_+0.8_eV": {"here": 0, "at_the_same_sites_in_the_perfect_film": 0}}, "rough_addition_to_the_shifts_beside_the_defect_if_it_were_alone,_with_no_background_or_free_carriers,_as_a_point_charge_in_the_film's_calculated_static_permittivity_eV": 0.16, "mean_seconds_for_one_hole_on_16_vCPUs,_with_the_last_two_starting_from_r²SCAN's_orbitals": {"the start in PBEsol": 194, "r²SCAN": 296, "LAK": 428, "HSE06": 1910}, "run_times": ["r²SCAN ground state, with core levels and field gradients, in VASP, 2 runs (180 to 181 atoms): 721 to 888 s each on 16 vCPUs (AMD EPYC, Intel Xeon).", "single points with a core hole in r²SCAN, then LAK, then HSE06, in VASP, 2 runs (181 atoms): 2,267 to 3,391 s each on 16 vCPUs (AMD EPYC).", "LAK ground state, with core levels and field gradients, in VASP (181 atoms): 839 s on 16 vCPUs (AMD EPYC).", "HSE06 ground state, with core levels and field gradients, in VASP (181 atoms): 3,170 s on 16 vCPUs (AMD EPYC)."]}